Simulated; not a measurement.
{"formula": "Ba2CuTeO6", "space_group": "P-1", "property": "surface energy and band edges", "of": {"face": "(1 1 1)", "termination": "Ba, with O at 0.17 Å beneath it as cut"}, "method": {"name": "r²SCAN on a slab, with HSE06 for the band edges that are marked so", "program": "dft", "known_error": "Magnets with a gap are untested, and on ten faces of other crystals ionisation energies were on average 0.8 eV too low in r²SCAN and 0.4 eV off in HSE06, and up to 1.7 and 1.1 too low."}, "notes": ["The slab was started in the crystal's magnetic order, and no other was tried at the face.", "The band edges are the crystal's own, and leave out the face's states in the gap.", "The moments are sizes, for each element's outermost atoms, however deep those lie. Each is within a sphere whose radius is about 0.4 of its atom's shortest bond, so a change in that bond at the face changes the value by that alone.", "The cut breaks 26.5 Ba–O (2.79 to 3.26 Å) and 3.3 Cu–O (1.96 Å) bonds per nm², for the two new faces together.", "The slab's atoms weren't shaken in DFT, so any distortion that orders the orbitals at the face may have been missed. In our tests with a U on six faces whose ions have a choice of orbitals, shaking lowered two surface energies, by 12 and 23%.", "The slab is bare and stoichiometric. A learned potential (PET-OMat) chose its cut and starting positions, from which r²SCAN relaxed it, with its middle held. A reconstruction may have been missed.", "The values leave out spin–orbit coupling.", "The remaining notes are on the crystal's structure and ground state.", "r²SCAN can choose the wrong magnetic order, or give one to a crystal that really has none."], "caution": "The crystal's structure or ground state is in some doubt; see the notes after the results.", "values": {"surface_energy_J_per_m2": 0.78, "ionisation_energy_eV": 4.22, "electron_affinity_eV": 3.02, "ionisation_energy_hse06_eV": 5.42, "electron_affinity_hse06_eV": 1.95, "gap_at_face_eV": 0.86, "empty_surface_states_below_conduction_bottom_eV": 0.33, "tensile_surface_stress_averaged_over_directions_N_per_m": 0.2, "outer_atoms_move_out_from_slab_middle_A": {"Ba": -0.3}, "moment_within_spheres_of_topmost_atoms_μB": {"Cu": 0.58}, "their_moment_within_spheres_in_the_crystal_μB": {"Cu": 0.64}}, "structure": {"cell": {"a": 5.722, "b": 5.878, "c": 10.138, "alpha": 74.19, "beta": 88.72, "gamma": 61.06}, "sites": [["Ba", "2i", 0.1278, 0.7388, 0.3772], ["Ba", "2i", 0.2929, 0.4345, 0.8517], ["Cu", "2i", 0.3962, 0.1837, 0.2152], ["Te", "1a", 0, 0, 0], ["Te", "1f", 0.5, 0, 0.5], ["O", "2i", 0.1547, 0.6386, 0.1251], ["O", "2i", 0.1622, 0.0957, 0.1268], ["O", "2i", 0.1665, 0.1998, 0.3757], ["O", "2i", 0.328, 0.8826, 0.9105], ["O", "2i", 0.3709, 0.2756, 0.5931], ["O", "2i", 0.3798, 0.7963, 0.6418]], "relaxed_in": "r²SCAN", "starting_structure": "a calculated one from the Open Quantum Materials Database", "slab": {"atoms": 200, "thickness_A": 23.6, "surface_cell": {"a": 10.24, "b": 11.79, "gamma": 86.8}}}, "ground_state": {"method": "r²SCAN", "program": "dft", "energy_above_hull_meV_per_atom": 0, "magnetic_order": "antiferromagnetic"}, "notes_on_the_results": {"notes": ["The remaining notes are on the crystal's structure and ground state.", "The crystal's relaxation began in space group C2/m with 20 atoms in the primitive cell, and didn't keep that symmetry.", "Without a U, the gap in r²SCAN of a compound with moments on an open d shell can be several times too narrow."]}, "run_times": {"this_property": ["The learned potential PET-OMat, first guess at the structure, which DFT may not use (40 atoms): 9 s on 4 vCPUs (Intel Xeon).", "The learned potential PET-OMat, screening and relaxations of candidate slabs, 7 runs: from 7 s (at most 96 atoms) to 18 min (at most 200 atoms, 14 faces) on 16 vCPUs (AMD EPYC), summing to 32 min.", "r²SCAN relaxation in a fixed cell, 8 runs (spin-polarised, cell with vacuum): from 4.5 min (120 atoms, 4 k-points, 7 steps) to 13 min (160 atoms, 6 k-points, 8 steps) on 16 vCPUs (AMD EPYC), summing to 69 min.", "r²SCAN single point, 20 runs (spin-polarised): from 15 s (40 atoms, 20 k-points) to 10 min (160 atoms, 9 k-points, cell with vacuum) on 16 vCPUs (AMD EPYC), summing to 66 min.", "r²SCAN single point, 2 runs (spin-polarised, cell with vacuum): 23 min (120 atoms, 60 k-points) and 28 min (160 atoms, 30 k-points) on 32 vCPUs (Intel Xeon).", "r²SCAN single point with band energies, 5 runs (spin-polarised): from 15 s (40 atoms, 12 k-points, bands at 1 k-point) to 17 min (160 atoms, 9 k-points, bands at 14 k-points, cell with vacuum) on 16 vCPUs (AMD EPYC), summing to 58 min.", "HSE06 single point with band energies (40 atoms, 12 k-points, bands at 4 k-points, spin-polarised): 78 s on 32 vCPUs (AMD EPYC).", "HSE06 single point, out of memory (120 atoms, 4 k-points, spin-polarised, cell with vacuum): 99 s on 16 vCPUs (AMD EPYC).", "HSE06 single point (120 atoms, 4 k-points, spin-polarised, cell with vacuum): 11 h on 32 vCPUs (Intel Xeon).", "Together these used 430 vCPU-hours.", "These runs were for 6 cuts of its faces together."]}}